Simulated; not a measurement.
{"formula": "La3Au2Zn", "space_group": "P4/mmm", "property": "relaxed structure and formation energy", "method": {"name": "r²SCAN", "program": "our DFT code", "known_error": "On alloys and other crystals with few anions or none in our tests, it missed measured formation enthalpies by 0.05 eV per atom and volumes by 1.5% on average. Its competing phases and elements may have used any of our builds. Put on one zero, their energies agreed within 0.13 meV per atom in nine of ten, but about one magnetic run in fifty ended in another state."}, "notes": ["A learned potential took the relaxation's first steps, and DFT finished it. No distortion of lower symmetry was looked for, except any that an order of spins or orbitals brings, so the crystal may be unstable against one.", "The values with spin–orbit coupling rest on a further run, with no atom moved. All the others leave it out. In our tests on six compounds, our DFT code and VASP differed by 0.01 eV per atom on average in the coupling's effect on the formation energy.", "The hull is built from a list of measured and predicted phases of these elements, in the same method. Most of those were relaxed by a learned potential and then loosely by DFT, which in a few left the potential's cell as it was.", "In our tests the cohesive energies of 22 transition metals missed by 0.4 eV per atom on average, and a compound carries its elements' errors in proportion.", "The states at the Fermi level are averaged over about 0.1 eV.", "A label such as La1 counts that element's sites, in the structure's order.", "The formation energy is relative to double hcp La, fcc Au and hcp Zn.", "Our list of phases has no other structure of this formula, so none was compared."], "values": {"formation_energy_eV_per_atom": -0.672, "energy_above_hull_meV_per_atom": 38, "cohesive_energy_eV_per_atom": 4.02, "band_gap_eV": 0.0, "states_at_fermi_level_per_eV_per_atom": 0.75, "unenhanced_sommerfeld_coefficient_mJ_per_K2_per_mol_of_atoms": 1.77, "density_g_per_cm3": 9.09, "volume_Å3_per_atom": 26.66, "magnetic_order": "none", "formation_energy_with_spin_orbit_eV_per_atom": -0.684, "band_gap_with_spin_orbit_eV": 0.0, "states_at_fermi_level_with_spin_orbit_per_eV_per_atom": 0.75, "dimensions_of_bonding": 3, "is_polar": false, "nearest_neighbours_Å": {"La–Zn": 3.24, "La–Au": 3.25}, "neighbours": {"La1": "8 Au at 3.29 Å and 6 La (2 at 3.77 and 4 at 3.78 Å)", "La2": "4 Zn at 3.24 Å, 4 Au at 3.25 Å and 6 La (1 at 3.69, 1 at 3.77 and 4 at 3.78 Å)", "Au": "8 La (4 at 3.25 and 4 at 3.29 Å)", "Zn": "8 La at 3.24 Å"}, "shortest_distances_of_other_pairs_Å": {"Au–Zn": 3.7, "Au–Au": 3.78, "Zn–Zn": 3.78}, "lowest_mixture_of_other_formulas": [{"formula": "LaAu", "space_group": "Cmcm", "share_of_atoms": 0.667, "formation_energy_eV_per_atom": -0.9, "structure_is_from": "the Materials Project"}, {"formula": "LaZn", "space_group": "Pm-3m", "share_of_atoms": 0.333, "formation_energy_eV_per_atom": -0.329, "structure_is_from": "the Materials Project"}], "energy_above_that_mixture_meV_per_atom": 38}, "structure": {"cell": {"a": 3.775, "c": 11.223}, "sites": [["La", "1a", 0, 0, 0], ["La", "2g", 0, 0, 0.3357], ["Au", "2h", 0.5, 0.5, 0.1706], ["Zn", "1d", 0.5, 0.5, 0.5]], "relaxed_in": "r²SCAN", "before_relaxation": {"source": "a calculated one from the Alexandria database", "space_group": "P4/mmm", "cell": {"a": 3.792, "c": 11.234}, "sites": [["La", "1a", 0, 0, 0], ["La", "2g", 0, 0, 0.3352], ["Au", "2h", 0.5, 0.5, 0.17], ["Zn", "1d", 0.5, 0.5, 0.5]]}}, "notes_on_the_results": {"notes": ["The relaxed crystal is itself among the listed phases, one from Alexandria.", "No lower state came from starting with parallel or opposed spins."]}, "run_times": {"relaxation_and_ground_state": ["The learned potential PET-MAD, first guess at the structure, which DFT may not use (6 atoms): 13 s on 4 vCPUs (AMD EPYC).", "Our DFT code, r²SCAN single point, 13 runs: from 7 s (6 atoms, 196 k-points, light settings) to 26 s (12 atoms, 98 k-points, spin-polarised, light settings) on 4 vCPUs (AMD EPYC), summing to 3.7 min.", "Our DFT code, r²SCAN relaxation (6 atoms, 256 k-points, 5 steps): 20 s on 4 vCPUs (AMD EPYC).", "Our DFT code, r²SCAN single point with band energies (6 atoms, 288 k-points, bands at 149 k-points): 21 s on 4 vCPUs (AMD EPYC).", "Our DFT code, r²SCAN single point with density of states (6 atoms, 128 k-points, 1,024-point k-mesh for the density of states): 14 s on 4 vCPUs (AMD EPYC).", "Our DFT code, r²SCAN+SOC single point with density of states (6 atoms, 128 k-points, 1,024-point k-mesh for the density of states): 16 s on 16 vCPUs (AMD EPYC).", "Together these used 24 vCPU-minutes."]}}